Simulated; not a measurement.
{"formula": "Y3Mg3IrCuAg", "space_group": "P-6", "property": "Bader charges", "method": {"name": "r²SCAN, with Bader's analysis of the density", "program": "our DFT code", "known_error": "In our tests on over 100 crystals, our DFT code's and VASP's mean charges of an element differed by 0.01 e in the median, and by about 0.3 e at most, in perchlorates, where our DFT code's match a calculation with all the electrons."}, "notes": ["A Bader charge is not an oxidation state: in a salt it's usually smaller, and in an alloy it also counts how the atoms share the space.", "Our own script averages the atoms' charges, and gives any maximum of the density on a bond between two like atoms of a non-metal or metalloid to those atoms.", "Electrons between the atoms, as in an electride, count as an atom's unless the density has a maximum there.", "The values leave out spin–orbit coupling."], "structure": {"cell": {"a": 7.591, "c": 3.945}, "sites": [["Y", "3j", 0.3063, 0.0652, 0], ["Mg", "3k", 0.0908, 0.6668, 0.5], ["Ir", "1b", 0, 0, 0.5], ["Cu", "1c", "1/3", "2/3", 0], ["Ag", "1f", "2/3", "1/3", 0.5]], "relaxed_in": "r²SCAN", "starting_structure": "a calculated one from the Open Quantum Materials Database"}, "values": {"mean_charges_e": {"Y": 1.55, "Mg": 1.28, "Ir": -3.43, "Cu": -2.96, "Ag": -2.1}, "mean_basin_volumes_Å3": {"Y": 17.4, "Mg": 8.8, "Ir": 40.8, "Cu": 39.5, "Ag": 37.7}}, "ground_state": {"method": "r²SCAN", "program": "our DFT code", "energy_above_hull_meV_per_atom": 0, "magnetic_order": "none"}, "run_times": {"this_property": ["Our DFT code, r²SCAN single point with Bader charges (9 atoms, 588 k-points): 34 s on 4 vCPUs (AMD EPYC)."]}}